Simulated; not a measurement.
{"formula": "HfTa2N4", "space_group": "Cmcm", "property": "orbital make-up of the electronic states", "method": {"name": "r²SCAN, with Löwdin's projections of the states", "program": "our DFT code", "known_error": "In our tests on 61 crystals, our DFT code and VASP agreed within 0.05 eV on a centre and 1 point on a share nine times in ten, but another choice of orbitals often changes a share by 10 to 60% of itself, and typically moves a centre by 0.1 eV, or by 0.3 for an early metal's d and 0.7 for a metal's p."}, "notes": ["Our DFT code projects the states on free atoms' orbitals, made orthogonal by Löwdin's method, and our own script averages over energy, so counts and shares are approximate.", "A shell's centre is the mean energy of the middle 80% of its filled states, over all its element's atoms, and its marks are the means around their 10% and 90% points. Its count includes its share of the bonds, so a formally empty shell has one too.", "What a shell has below the lowest energy that is counted, as in the 2s bands of N, O and F, is left out, so its count can be short.", "Energies are from the Fermi level, and states are counted down to −12 eV. A shell may have gaps between its marks, so its centre is a mean and needn't be a level. Weight in a distant band can pull a mark far out, and the centre too.", "Densities of states are of both spins, and are converged to about 5%, except beside narrow peaks and in dips. Those at the Fermi level are averaged over about 0.1 eV, so beside a steep edge they take in its tail.", "The rest of the states lies in shells that aren't named, such as most elements' outer s, or in no orbital, as between the atoms. Most metals' empty p shells aren't projected on, so their neighbours' counts and shares take in part of that weight.", "These states are calculated without spin–orbit coupling, which would split Hf 5d and Ta 5d."], "structure": {"cell": {"a": 3.015, "b": 10.073, "c": 10.223}, "sites": [["Hf", "4c", 0, 0.1259, 0.25], ["Ta", "8f", 0, 0.3718, 0.0729], ["N", "4a", 0, 0, 0], ["N", "4c", 0, 0.4691, 0.25], ["N", "8f", 0, 0.2745, 0.6195]], "relaxed_in": "r²SCAN", "starting_structure": "a calculated one from the Alexandria database"}, "values": {"filled_shells": {"Hf 5d": {"electrons_per_atom": 2.0, "centre_eV": -5.52, "lower_mark_eV": -7.7, "upper_mark_eV": -2.2}, "Ta 5d": {"electrons_per_atom": 2.9, "centre_eV": -5.3, "lower_mark_eV": -7.9, "upper_mark_eV": -0.6}, "N 2p": {"electrons_per_atom": 4.2, "centre_eV": -5.42, "lower_mark_eV": -7.7, "upper_mark_eV": -3.2}}, "states_at_the_fermi_level_per_eV_per_atom": 0.36, "mean_states_per_eV_per_atom_in_ranges_from_the_fermi_level": {"−1.5 to 0 eV": 0.14, "−0.3 to 0 eV": 0.37, "0 to 0.3 eV": 0.38, "0 to 1.5 eV": 0.43}, "shares_at_the_fermi_level_percent": {"Ta 5d": 61, "N 2p": 22, "Hf 5d": 12, "the rest": 5}, "states_at_the_fermi_level_per_eV_per_atom_of_its_element": {"Hf 5d": 0.3, "Ta 5d": 0.77, "N 2p": 0.14}}, "ground_state": {"method": "r²SCAN", "program": "our DFT code", "energy_above_hull_meV_per_atom": 59, "magnetic_order": "none"}, "notes_on_the_results": {"notes": ["Within 1.5 eV of the Fermi level the density of states, per eV and atom and averaged over about 0.1 eV, is highest (0.57) at +1.35 eV. Within 1.5 eV of the Fermi level it is lowest (0.058) at −1.05 eV."]}, "run_times": {"this_property": ["Our DFT code, r²SCAN single point with density of states (14 atoms, 576 k-points, 3,703-point k-mesh for the density of states): 47 s on 16 vCPUs (AMD EPYC)."]}}